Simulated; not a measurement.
{"material": "amorphous SiO₂/largely crystalline HfO₂ with an oxide layer of V, at 10.9×10¹⁴ cations/cm²", "family": "thinner and thicker dipole layers between amorphous silica and largely crystalline hafnia", "design": {"dopant": "V", "codopant": null, "share": 50, "cations": 12}, "added_cations_1e14_per_cm2": {"V": 10.88}, "method": "Learned potentials made this structure. NEP89 quenched the two films, and PET-MAD relaxed them, and then, with every mass set to 25 u, melted the middle of the stack at 5000 K, held it at 3200 K for 4.5 ps, cooled it to 1400 K in 9 ps and then to 100 K, and relaxed it. r²SCAN at 500 eV (PAW, Γ point, dipole correction) then relaxed it for up to 12 steps, towards 0.12 eV/Å. Atoms tagged 0 stayed where the potentials put them, and those tagged 2 moved as one body. The undoped stacks' and crystalline oxides' values were calculated beforehand in the DFT code, with the same PAW files. A threshold shift is the vacuum step of a blank, which is the same stack with a layer of HfO₂, less this stack's. Each film's order is measured by the strongest Bragg peak of its outermost 12 cations, which is 1 in a perfect crystal. With only that many atoms, even a glass has a sizeable peak by chance. They are mostly atoms that are held during the melt, so either film can be less ordered nearer the layer. A cell counts only if a chain of bonds to oxygen joins the silica to the hafnia. By our own rule, a bond is within 1.25 times the sum of two covalent radii, or 3.1 Å for Ag, Cd, Hg, Tl, Pb, Bi and Po. This test wasn't applied to the blank's cells, or to those of the check against measurements. The blank's layer has as many cations as this one. What HSE06 adds to the blank is taken from a blank with eight.", "check_against_measurements": "At this dose the method failed its check. With La, Al and Y, mean shifts from the blank were 0.37 V off, where predicting no shift gives 0.29, though the three came out in the measured order. From the stack with no layer, which wasn't the check's zero, they were 0.20 V off. The measured values were interpolated or scaled from other doses, and the other elements and quantities are unchecked at this one. No measured shift was compared for V.", "limits": "There is no silicon channel, gate metal or fixed charge, and the layer was put at the interface by hand. The potentials have no explicit long-range electrostatics. PET-MAD's energies favour large dipoles more than r²SCAN's do, so it probably exaggerates differences between layers. The slab's free faces can set its gap. The melt's height is fixed by an assumed volume for each oxide, which the added thickness mostly repeats.", "zero_of_the_shifts": "The blank only adds HfO₂ to HfO₂, which should shift nothing, yet its vacuum step lies 0.41 ± 0.05 V from that of the stack with no layer, for an unknown cause. So the zero of these shifts is unsure by about that much, and those from the blank were mostly more negative than the measured ones.", "threshold_shift_of_all_cells_V": {"mean": -0.652, "standard_error": 0.079, "cells": 111, "mean_from_the_stack_with_no_layer": -0.259}, "r2SCAN": {"vacuum_step_hafnia_less_silica_eV": -1.789, "slab_gap_eV": 1.704, "highest_filled_state_shares": {"O": 0.93, "Si": 0.0, "Hf": 0.06, "V": 0.02}, "lowest_empty_state_shares": {"O": 0.26, "Si": 0.0, "Hf": 0.02, "V": 0.71}, "threshold_shift_V": -0.101, "largest_force_left_eV_per_angstrom": 0.301, "dopants": {"V": {"effective_coordination_number": 3.96, "oxygen_bond_angstrom": 1.718, "share_of_its_oxygens_on_Si": 0.2, "share_of_its_oxygens_on_Hf": 0.63}}, "strongest_Bragg_peak_of_the_outermost": {"Hf": 1.0, "Si": 0.59}, "fewest_bonds_to_cut_to_part_the_films": 5, "Si_O_Si_bridges": 43, "oxygens_on_one_Si": 10, "O_O_bonds": 0}, "structure_from_the_learned_potentials": {"cell_angstrom": [10.5, 10.5, 32.0], "elements": "O Si O O O O O O Si Si O O O Si O O O Si O O Si O O O Si Si O Si Si Si Si O O O O O O Si Si O Si O Si O O O O O Si Si O O O Si O O O Si O O Si O Si O O Si Si O O O O O Hf O O O Hf O O O O O O O O O Hf O Hf O O O O O O O Hf O O O O O Hf O Hf O O O Hf O Hf Hf Hf O O O Hf O Hf Hf O O O Hf Hf O Hf O Hf O O Hf O O O Hf O Hf Hf Hf O Hf O O O V V V O V O O O O O O O O O O O V O V O V O V O V O O O O V O O O O V O O V O O O", "tags": "110000110001111101010001101100011000100010010101110001001001010101101000212111222211222212122122111221111212222212121111211221222122111112122111111111111111111111111111111111111111111111", "positions_angstrom": [[1.439, 6.725, 12.696], [0.739, 1.142, 9.433], [7.84, 9.416, 5.856], [8.157, 5.403, 7.646], [1.144, 0.239, 6.103], [3.814, 4.537, 5.844], [5.462, 8.758, 10.49], [6.432, 0.729, 10.06], [5.002, 1.686, 6.378], [2.759, 5.348, 6.806], [5.724, 2.92, 5.633], [0.391, 9.765, 17.697], [7.902, 9.184, 10.136], [4.597, 8.471, 11.799], [7.246, 4.356, 11.591], [0.887, 4.832, 14.991], [7.448, 3.324, 9.154], [8.562, 5.313, 11.514], [1.737, 1.59, 8.225], [3.354, 9.49, 11.814], [8.158, 5.497, 6.018], [0.932, 2.723, 5.905], [3.029, 6.828, 6.225], [9.27, 4.947, 10.073], [8.788, 8.334, 11.209], [9.995, 9.21, 8.909], [10.142, 8.398, 10.324], [0.957, 1.961, 12.095], [6.322, 9.556, 6.422], [4.019, 7.942, 6.84], [8.679, 4.283, 8.696], [5.606, 5.467, 10.014], [8.157, 6.87, 11.405], [1.177, 5.092, 6.705], [6.14, 9.698, 8.04], [0.122, 8.522, 5.86], [8.486, 7.961, 17.064], [4.744, 5.787, 8.702], [5.435, 4.437, 6.087], [9.903, 0.354, 8.958], [6.384, 4.025, 10.271], [5.652, 0.36, 5.762], [0.051, 3.935, 6.483], [10.481, 0.86, 12.747], [9.838, 3.474, 7.878], [5.178, 2.975, 10.371], [8.956, 8.503, 7.896], [1.506, 10.493, 10.285], [2.886, 0.294, 11.035], [5.211, 1.616, 9.505], [4.578, 7.365, 8.277], [5.369, 8.294, 6.008], [9.338, 4.465, 5.529], [4.826, 8.144, 14.687], [8.583, 6.984, 5.618], [2.973, 9.179, 6.75], [0.483, 2.307, 10.554], [1.333, 9.26, 6.707], [5.412, 1.902, 7.924], [0.967, 3.248, 13.047], [9.041, 8.372, 6.274], [9.983, 4.309, 18.096], [1.845, 1.586, 6.605], [8.905, 9.009, 12.656], [5.596, 4.886, 7.649], [1.931, 3.852, 14.197], [6.475, 9.679, 9.641], [3.397, 1.702, 6.196], [9.334, 5.134, 12.924], [3.217, 5.222, 8.389], [0.969, 8.95, 8.263], [6.674, 5.241, 5.388], [6.501, 7.791, 26.185], [5.638, 7.94, 17.959], [10.458, 6.052, 26.559], [1.289, 5.995, 22.749], [5.653, 0.86, 22.53], [4.055, 3.854, 20.627], [2.4, 9.548, 26.606], [5.204, 9.54, 26.555], [2.718, 4.293, 24.782], [10.499, 4.304, 24.595], [6.793, 9.605, 22.838], [6.688, 2.715, 22.399], [2.4, 6.042, 26.6], [7.974, 0.794, 24.794], [6.5, 0.791, 26.182], [7.646, 9.545, 26.612], [3.242, 9.606, 21.121], [0.005, 0.795, 24.598], [8.015, 5.923, 18.768], [10.45, 2.556, 26.549], [2.724, 0.793, 24.791], [2.562, 4.691, 18.276], [5.255, 7.785, 24.597], [7.977, 7.798, 24.801], [4.651, 9.818, 17.641], [4.336, 9.188, 15.802], [4.307, 0.838, 21.001], [5.247, 4.29, 24.589], [2.394, 2.547, 26.601], [4.131, 2.574, 22.915], [2.721, 2.382, 21.411], [1.882, 8.306, 22.155], [0.845, 5.31, 19.271], [0.007, 7.809, 24.606], [2.43, 6.231, 20.376], [7.971, 4.299, 24.789], [3.838, 6.042, 25.072], [7.641, 2.544, 26.6], [9.089, 6.048, 25.085], [1.25, 4.297, 26.178], [7.984, 5.89, 20.979], [5.253, 0.787, 24.594], [1.786, 0.492, 21.482], [5.203, 6.036, 26.551], [5.741, 7.989, 22.613], [9.252, 2.458, 22.965], [8.971, 9.958, 17.108], [10.344, 7.69, 22.238], [5.199, 2.543, 26.548], [9.624, 1.439, 20.789], [2.697, 2.226, 19.243], [1.256, 7.798, 26.189], [1.251, 0.797, 26.183], [7.315, 0.732, 21.226], [3.84, 9.544, 25.077], [7.646, 6.041, 26.61], [9.084, 2.548, 25.075], [3.936, 5.792, 22.898], [10.456, 9.556, 26.569], [3.834, 2.544, 25.071], [5.994, 9.058, 20.363], [4.172, 7.752, 21.344], [9.754, 9.571, 22.853], [0.094, 4.324, 22.421], [8.808, 5.575, 15.909], [6.496, 4.292, 26.177], [0.109, 0.882, 22.528], [9.093, 9.548, 25.089], [2.725, 7.796, 24.794], [5.437, 4.372, 22.235], [8.309, 9.758, 19.197], [9.238, 6.021, 22.938], [9.232, 3.165, 14.849], [2.725, 6.695, 21.909], [3.954, 2.166, 16.199], [8.494, 4.91, 17.526], [4.691, 3.176, 17.586], [2.941, 6.364, 13.007], [8.895, 4.051, 21.148], [6.584, 6.167, 22.591], [2.612, 2.841, 15.246], [5.812, 0.896, 18.284], [3.889, 0.78, 9.867], [6.797, 9.738, 16.577], [1.295, 2.616, 22.845], [3.034, 9.271, 19.006], [6.38, 4.836, 20.577], [5.21, 1.783, 15.321], [1.227, 3.902, 20.738], [1.236, 8.716, 18.745], [7.785, 0.905, 13.294], [3.612, 3.56, 18.917], [3.514, 7.216, 14.431], [8.272, 2.355, 21.253], [10.171, 6.208, 20.643], [6.985, 2.143, 18.069], [3.115, 4.66, 13.434], [9.654, 4.661, 14.609], [3.385, 0.788, 16.997], [1.049, 7.128, 18.216], [6.134, 7.331, 15.288], [4.213, 9.662, 22.965], [6.81, 8.056, 16.748], [4.017, 6.949, 11.726], [7.235, 3.764, 17.245], [7.44, 2.614, 19.61], [8.336, 1.381, 17.465], [7.554, 9.506, 20.651], [8.287, 7.955, 21.278], [0.477, 8.787, 20.206], [9.094, 0.064, 13.507], [9.37, 10.259, 15.212], [2.52, 1.47, 12.09], [5.336, 8.675, 13.231]]}, "structure_after_r2SCAN": {"cell_angstrom": [10.5, 10.5, 32.0], "elements": "O Si O O O O O O Si Si O O O Si O O O Si O O Si O O O Si Si O Si Si Si Si O O O O O O Si Si O Si O Si O O O O O Si Si O O O Si O O O Si O O Si O Si O O Si Si O O O O O Hf O O O Hf O O O O O O O O O Hf O Hf O O O O O O O Hf O O O O O Hf O Hf O O O Hf O Hf Hf Hf O O O Hf O Hf Hf O O O Hf Hf O Hf O Hf O O Hf O O O Hf O Hf Hf Hf O Hf O O O V V V O V O O O O O O O O O O O V O V O V O V O V O O O O V O O O O V O O V O O O", "tags": "110000110001111101010001101100011000100010010101110001001001010101101000212111222211222212122122111221111212222212121111211221222122111112122111111111111111111111111111111111111111111111", "positions_angstrom": [[1.596, 7.24, 13.344], [0.744, 1.137, 9.428], [7.84, 9.416, 5.856], [8.157, 5.403, 7.646], [1.144, 0.239, 6.103], [3.814, 4.537, 5.844], [5.415, 8.77, 10.427], [6.409, 0.745, 10.076], [5.002, 1.686, 6.378], [2.759, 5.348, 6.806], [5.724, 2.92, 5.633], [0.801, 9.955, 17.466], [7.89, 9.243, 10.151], [4.614, 8.57, 11.788], [7.251, 4.371, 11.596], [0.799, 4.857, 14.98], [7.448, 3.324, 9.154], [8.529, 5.369, 11.473], [1.737, 1.59, 8.225], [3.497, 9.722, 11.941], [8.158, 5.497, 6.018], [0.932, 2.723, 5.905], [3.029, 6.828, 6.225], [9.265, 4.967, 10.067], [8.756, 8.349, 11.187], [9.995, 9.21, 8.909], [10.122, 8.392, 10.323], [0.938, 2.001, 12.045], [6.322, 9.556, 6.422], [4.019, 7.942, 6.84], [8.679, 4.283, 8.696], [5.603, 5.481, 10.022], [8.07, 6.905, 11.323], [1.177, 5.092, 6.705], [6.14, 9.698, 8.04], [0.122, 8.522, 5.86], [8.83, 8.164, 17.123], [4.744, 5.787, 8.702], [5.435, 4.437, 6.087], [9.903, 0.354, 8.958], [6.387, 4.041, 10.268], [5.652, 0.36, 5.762], [0.051, 3.935, 6.483], [10.583, 0.788, 12.678], [9.838, 3.474, 7.878], [5.185, 2.994, 10.383], [8.956, 8.503, 7.896], [1.536, 10.523, 10.324], [2.92, 0.406, 11.048], [5.211, 1.646, 9.5], [4.578, 7.365, 8.277], [5.369, 8.294, 6.008], [9.338, 4.465, 5.529], [5.203, 8.139, 14.622], [8.583, 6.984, 5.618], [2.973, 9.179, 6.75], [0.434, 2.32, 10.519], [1.333, 9.26, 6.707], [5.412, 1.902, 7.924], [0.819, 3.244, 13.047], [9.041, 8.372, 6.274], [10.122, 4.568, 18.064], [1.845, 1.586, 6.605], [8.92, 8.986, 12.653], [5.596, 4.886, 7.649], [1.822, 3.907, 14.128], [6.46, 9.703, 9.63], [3.397, 1.702, 6.196], [9.354, 5.327, 12.869], [3.217, 5.222, 8.389], [0.969, 8.95, 8.263], [6.674, 5.241, 5.388], [6.682, 8.004, 26.154], [5.953, 8.138, 17.868], [10.639, 6.266, 26.527], [1.498, 6.174, 22.746], [5.783, 1.03, 22.471], [4.265, 4.027, 20.519], [2.581, 9.762, 26.574], [5.386, 9.753, 26.524], [2.899, 4.506, 24.75], [10.68, 4.517, 24.564], [6.929, 9.778, 22.792], [6.865, 2.903, 22.356], [2.581, 6.256, 26.568], [8.155, 1.007, 24.763], [6.681, 1.005, 26.15], [7.827, 9.758, 26.58], [3.293, 9.804, 20.971], [0.186, 1.009, 24.567], [8.131, 6.177, 18.724], [10.631, 2.769, 26.518], [2.905, 1.007, 24.759], [2.667, 4.842, 18.217], [5.436, 7.999, 24.565], [8.158, 8.012, 24.769], [5.033, 10.049, 17.429], [4.688, 9.252, 15.661], [4.477, 0.978, 20.919], [5.428, 4.503, 24.558], [2.575, 2.761, 26.569], [4.315, 2.785, 22.848], [2.893, 2.608, 21.348], [2.03, 8.482, 22.158], [1.025, 5.551, 19.24], [0.188, 8.023, 24.574], [2.64, 6.355, 20.37], [8.152, 4.513, 24.757], [4.019, 6.256, 25.041], [7.822, 2.758, 26.569], [9.27, 6.262, 25.053], [1.431, 4.51, 26.147], [8.196, 6.109, 20.938], [5.434, 1.0, 24.562], [1.962, 0.754, 21.482], [5.384, 6.249, 26.519], [5.809, 8.209, 22.53], [9.441, 2.688, 22.948], [9.339, 10.131, 17.105], [10.535, 7.872, 22.328], [5.38, 2.757, 26.516], [9.786, 1.619, 20.802], [2.861, 2.371, 19.174], [1.437, 8.012, 26.157], [1.432, 1.01, 26.152], [7.472, 0.917, 21.19], [4.021, 9.757, 25.046], [7.827, 6.254, 26.578], [9.265, 2.762, 25.044], [4.177, 6.076, 22.85], [10.637, 9.77, 26.538], [4.016, 2.757, 25.039], [6.367, 9.042, 20.358], [4.278, 8.013, 21.213], [9.958, 9.798, 22.825], [0.278, 4.509, 22.39], [8.834, 5.801, 15.899], [6.677, 4.506, 26.146], [0.299, 1.115, 22.514], [9.274, 9.762, 25.058], [2.906, 8.009, 24.762], [5.622, 4.571, 22.146], [8.584, 9.972, 19.187], [9.428, 6.203, 22.922], [9.022, 3.39, 14.768], [2.894, 6.892, 21.884], [4.072, 2.36, 16.0], [8.628, 5.137, 17.519], [4.703, 3.395, 17.379], [2.992, 6.532, 13.198], [9.093, 4.273, 21.131], [6.765, 6.439, 22.467], [2.616, 2.941, 15.128], [6.123, 1.19, 18.087], [3.871, 0.836, 9.828], [7.128, 9.927, 16.52], [1.493, 2.848, 22.817], [3.483, 9.484, 18.798], [6.625, 4.987, 20.538], [5.324, 2.114, 15.067], [1.394, 4.106, 20.69], [1.737, 8.94, 18.48], [7.927, 0.932, 13.311], [3.75, 3.716, 18.801], [4.041, 7.01, 14.519], [8.42, 2.549, 21.248], [10.405, 6.474, 20.62], [7.4, 2.315, 18.01], [2.88, 4.791, 13.278], [9.581, 4.842, 14.56], [3.679, 0.908, 16.795], [1.399, 7.311, 18.142], [6.594, 7.49, 15.213], [4.325, 9.867, 22.894], [7.17, 8.237, 16.711], [3.854, 7.128, 11.775], [7.399, 3.912, 17.227], [7.74, 2.811, 19.578], [8.784, 1.581, 17.427], [7.853, 9.669, 20.662], [8.682, 8.183, 21.249], [1.197, 9.204, 20.008], [9.208, 0.037, 13.478], [9.566, 10.307, 15.172], [2.529, 1.642, 12.027], [5.542, 8.655, 13.119]]}, "notes_on_the_results": {"note": "This is one small cell. Its step scatters from cell to cell by 0.6 to 1.2 V, depending on the layer, so only the mean of many is a prediction. A state's shares are as the DFT code divides it among the atoms, and another division would give other shares. In 27 of the 111 cells in the mean, cutting 3 bonds or fewer would part the two films. The other 84 have a mean shift of −0.61 ± 0.08 V."}, "run_times": ["melt and quench of 2 cells with the learned potential PET-MAD, 64 runs (186 atoms): 2,496 to 8,073 s each on 4 vCPUs (AMD EPYC, Intel Xeon).", "r²SCAN relaxation, 127 runs (186 atoms): 136 to 1,476 s each on 16 vCPUs (AMD EPYC, Intel Xeon).", "HSE06 single point, 4 runs (186 atoms): 783 to 1,793 s each on 16 vCPUs (AMD EPYC, Intel Xeon)."]}